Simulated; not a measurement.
{"formula": "KMnSnCl5", "space_group": "C2/c", "property": "orbital make-up of the electronic states", "method": {"name": "r²SCAN+U+rVV10 (U = 1.7 eV on Mn), with Löwdin's projections of the states", "program": "our DFT code", "known_error": "In our tests on eleven compounds of Cr to Ni, VASP's U, which acts on other orbitals than our DFT code's, gave the d states 1 to 9 points more of the valence edge, in one made the lowest empty state another band's, and moved the d states' centre up by up to 0.4 eV and the anion's p down by up to 0.6 in the five where those were compared, while another choice of orbitals often changes a share by 10 to 60% of itself."}, "notes": ["Our DFT code projects the states on free atoms' orbitals, made orthogonal by Löwdin's method, and our own script averages over energy, so counts and shares are approximate.", "A shell's centre is the mean energy of the middle 80% of its filled states, over all its element's atoms, and its marks are the means around their 10% and 90% points. Its count includes its share of the bonds, so a formally empty shell has one too.", "Energies are from the valence-band top, and states are counted down to −12 eV, or −17 for K 3p, Sn 5s, Sn 5p and Cl 3p. A shell may have gaps between its marks, so its centre is a mean and needn't be a level. Weight in a distant band can pull a mark far out, and the centre too.", "The U lowers the filled states of the shell that it acts on and raises the empty ones, so these figures depend on its size.", "The shares of the highest filled and the lowest empty state are means over any states that are degenerate with them. Those within 0.3 eV can differ, since a flatter band nearby can outweigh that state.", "The rest of the states lies in shells that aren't named, such as most elements' outer s, or in no orbital, as between the atoms. Most metals' empty p shells aren't projected on, so their neighbours' counts and shares take in part of that weight.", "These states are calculated without spin–orbit coupling, which would split Sn 5p.", "The remaining notes are on the crystal's structure and ground state.", "In our tests on five chlorides and bromides, the gap in r²SCAN with a U was up to 1.5 eV too narrow.", "r²SCAN+U+rVV10 can choose the wrong magnetic order, or give one to a crystal that really has none."], "values": {"filled_shells": {"K 3p": {"electrons_per_atom": 6.0, "centre_eV": -12.87, "lower_mark_eV": -12.9, "upper_mark_eV": -12.8}, "Mn 3d": {"electrons_per_atom": 5.2, "centre_eV": -3.52, "lower_mark_eV": -4.7, "upper_mark_eV": -1.5}, "Sn 5s": {"electrons_per_atom": 1.9, "centre_eV": -4.65, "lower_mark_eV": -7.7, "upper_mark_eV": -0.3}, "Sn 5p": {"electrons_per_atom": 1.3, "centre_eV": null, "lower_mark_eV": null, "upper_mark_eV": -2.6}, "Cl 3p": {"electrons_per_atom": 5.6, "centre_eV": -2.91, "lower_mark_eV": -4.5, "upper_mark_eV": -1.6}}, "shares_within_0.3_eV_of_the_valence_band_top_percent": {"Cl 3p": 61, "Sn 5s": 34, "Mn 3d": 2, "Sn 5p": 1, "the rest": 2}, "shares_within_0.3_eV_of_the_conduction_band_bottom_percent": {"Sn 5p": 48, "Mn 3d": 28, "Cl 3p": 8, "the rest": 15}, "shares_of_the_highest_filled_state_percent": {"Cl 3p": 62, "Sn 5s": 35, "Mn 3d": 1, "the rest": 2}, "shares_of_the_lowest_empty_state_percent": {"Sn 5p": 51, "Mn 3d": 22, "Cl 3p": 7, "the rest": 19}}, "structure": {"cell": {"a": 8.874, "b": 12.182, "c": 9.656, "beta": 112.6}, "sites": [["K", "4e", 0, 0.3548, 0.25], ["Mn", "4e", 0, 0.6828, 0.25], ["Sn", "4a", 0, 0, 0], ["Cl", "4e", 0, 0.1042, 0.25], ["Cl", "8f", 0.1335, 0.2073, 0.6305], ["Cl", "8f", 0.1695, 0.4338, 0.947]], "relaxed_in": "r²SCAN+U+rVV10 (U = 1.7 eV on Mn)", "starting_structure": "a calculated one from the Alexandria database"}, "ground_state": {"method": "r²SCAN+U+rVV10", "program": "our DFT code", "energy_above_hull_meV_per_atom": 83, "magnetic_order": "antiferromagnetic"}, "notes_on_the_results": {"notes": ["Part of Sn 5p lies far down, among the s bands, which pull its lower mark down to −15.1 eV, and can pull its centre too, which comes out at −5.42 eV, so neither is given as a value.", "The highest energy at which K 3p holds most of the states is −12.83 eV, and the next band begins 5.85 eV above that."]}, "run_times": {"this_property": ["Our DFT code, r²SCAN+U+rVV10 single point with density of states (16 atoms, 48 k-points, 448-point k-mesh for the density of states, spin-polarised): 2.3 min on 16 vCPUs (AMD EPYC)."]}}